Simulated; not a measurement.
{"material": "amorphous Hf₆₂Y₂₃Zr₁₅ oxide", "family": "amorphous high-κ oxides", "design": {"base": "Hf", "second": "Zr", "second_percent": 15, "third": "Y", "third_percent": 23, "fourth": null, "fourth_percent": 0, "nitrogen": 0}, "nominal_atomic_percent": {"Hf": 21.49, "O": 65.34, "Y": 7.97, "Zr": 5.2}, "method": "One cell of this glass, which learned potentials quenched from the melt and DFT then relaxed. One cell's values scatter about the glass's. Springs kept the hot anions from pairing. So fast a quench leaves more disorder than a real glass has, and the composition may really crystallise or unmix. VASP then calculated the cells in r²SCAN+rVV10 at one k-point, without spin. A cell counts as relaxed if no force is over 0.15 eV/Å. A learned potential proposes how the ions follow a strain or a field, and directions in which it slides are pinned. That can leave one cell's modulus a fifth too high. The moduli are Voigt's averages, an upper bound. Neighbours are counted within 1.32 times the cation's usual distance to its three nearest anions, and their means are over the cations. The mean bond length averages each kind of bond's median. The formation energy is from the elements' crystals and molecules, whose runs had their own cutoff and k-meshes, with no correction. The electrons' responses are plain r²SCAN's. The spectrum is of independent electrons on a finer mesh, with the empty bands raised by HSE06's shift. Tauc's line is fitted where α is 30,000 to 200,000 per cm, and no gap is given where it ends well below the cells' lowest transitions. The index is at 633 nm, from ε∞ in a finite field, with that spectrum's dispersion.", "check_against_measurements": {"summary": "Against measurements on dense films and bulk glasses of oxides and oxynitrides, this method's mean error, and its root-mean-square error in a change, were: density 1% low and 5% (45 cases); Young's modulus 18% low and 21% (29 cases); index 1% high and 3% (34 cases); dielectric constant κ 3% low and 37% (76 cases); Tauc gap 13% low and 23% (31 cases, and 1 with no value). Over amorphous materials of all sorts, they were 1% high and 2% for 50 bond lengths, and 1% high and 13% for 53 coordination numbers. No formation energy or thermal conductivity was compared.", "properties": {"density": {"bar": "met", "least_change_taken_as_resolved": "12%"}, "Young's modulus": {"bar": "missed, with an error in a change of 21% (23% among films), against a bar of 11% and 64% for predicting no change", "least_change_taken_as_resolved": "26%"}, "refractive index": {"bar": "missed, with an error in a change of 4.1% among films, against a bar of 3.5% and 19% for predicting no change", "least_change_taken_as_resolved": "7%"}, "dielectric constant κ": {"bar": "missed, with an error in a change of 37% (45% among films), against a bar of 15% and 90% for predicting no change", "least_change_taken_as_resolved": "57%"}, "Tauc gap": {"bar": "missed, with an error in a change of 23%, against a bar of 9% and 39% for predicting no change", "least_change_taken_as_resolved": "26%"}, "mean bond length": {"bar": "missed, with an error in a change of 2.7% among films, against a bar of 2% and 22% for predicting no change", "least_change_taken_as_resolved": "4%"}, "mean coordination number": {"bar": "missed, with an error in a change of 13% (15% among films), against a bar of 10% and 69% for predicting no change", "least_change_taken_as_resolved": "17%"}}}, "atoms_in_the_cell": {"Hf": 22, "O": 68, "Y": 8, "Zr": 6}, "density_g_per_cm3": 8.003, "youngs_modulus_gpa": 158.671, "mean_coordination": 6.556, "mean_bond_length_angstrom": 2.159, "formation_energy_ev_per_atom": -3.789, "bulk_modulus_gpa": 140.576, "shear_modulus_gpa": 60.475, "failures": [], "structure_from_the_learned_potential": {"cubic_cell_side_angstrom": 10.943, "positions_angstrom": {"Hf": [[8.521, 4.359, 6.899], [2.278, 9.741, 6.013], [1.411, 1.704, 3.364], [4.978, 7.736, 7.007], [5.459, 4.855, 5.69], [7.629, 3.048, 3.373], [6.519, 5.803, 1.877], [4.756, 1.667, 6.01], [3.626, 5.546, 0.457], [2.156, 3.877, 5.599], [0.873, 4.267, 1.228], [9.849, 0.63, 1.276], [7.1, 1.61, 8.341], [1.321, 8.186, 1.044], [3.914, 10.274, 3.139], [3.86, 0.149, 8.869], [7.093, 10.558, 5.035], [0.204, 6.796, 6.031], [2.242, 8.249, 8.841], [6.36, 5.38, 8.866], [4.256, 3.108, 3.075], [2.042, 0.753, 0.332]], "O": [[1.647, 5.835, 5.134], [4.726, 5.785, 7.421], [6.627, 8.985, 6.531], [5.422, 10.286, 1.617], [4.794, 4.551, 1.768], [10.421, 3.881, 10.54], [9.585, 6.87, 4.658], [0.635, 2.716, 4.952], [1.708, 10.711, 4.23], [7.123, 2.488, 10.226], [1.561, 3.706, 7.513], [3.625, 0.146, 6.768], [4.702, 4.813, 9.838], [5.149, 6.901, 5.105], [6.661, 0.998, 6.472], [10.884, 0.804, 7.218], [2.155, 6.087, 1.8], [7.877, 0.093, 0.702], [7.224, 5.869, 6.444], [9.133, 10.121, 5.123], [6.297, 7.341, 8.622], [8.941, 2.532, 7.729], [7.924, 7.268, 2.361], [3.972, 3.52, 6.555], [8.322, 4.691, 1.999], [10.662, 0.676, 10.292], [0.501, 8.782, 5.615], [0.55, 8.478, 10.112], [6.865, 8.602, 10.868], [10.696, 6.386, 0.698], [3.839, 4.755, 4.328], [10.127, 5.472, 7.121], [0.691, 2.052, 1.359], [5.146, 0.275, 4.447], [1.716, 9.966, 8.033], [0.825, 7.103, 7.977], [2.301, 3.466, 2.566], [2.271, 4.258, 10.652], [9.357, 9.7, 2.219], [6.713, 9.138, 3.669], [3.091, 0.965, 2.223], [2.951, 7.294, 10.526], [6.963, 5.349, 10.927], [10.786, 4.675, 2.879], [4.354, 9.011, 8.697], [2.96, 7.97, 6.86], [6.563, 3.713, 7.517], [7.875, 1.187, 4.024], [8.301, 10.883, 8.434], [8.695, 3.504, 5.064], [5.953, 10.904, 9.506], [3.525, 8.931, 4.6], [4.893, 1.816, 8.183], [5.76, 2.988, 4.642], [0.855, 10.268, 1.41], [8.42, 4.989, 9.025], [8.802, 2.356, 1.594], [0.379, 7.921, 2.862], [2.827, 10.004, 10.442], [10.484, 0.819, 3.371], [6.678, 5.186, 3.841], [3.085, 8.747, 2.005], [5.994, 2.325, 2.139], [3.134, 2.148, 4.634], [4.978, 7.044, 1.507], [9.028, 8.322, 8.826], [2.179, 1.536, 9.312], [4.124, 1.318, 10.798]], "Y": [[10.16, 6.522, 9.363], [3.404, 3.434, 8.764], [0.154, 2.396, 8.683], [10.434, 10.124, 8.645], [3.246, 6.868, 3.695], [7.402, 7.293, 4.758], [9.732, 1.511, 5.532], [4.62, 8.741, 0.146]], "Zr": [[9.878, 6.343, 2.618], [8.464, 3.848, 0.101], [7.433, 9.297, 1.743], [7.221, 9.175, 8.893], [6.034, 1.131, 0.508], [10.696, 9.712, 3.828]]}}, "structure_relaxed_by_dft": {"cubic_cell_side_angstrom": 10.918, "positions_angstrom": {"Hf": [[8.504, 4.354, 6.883], [2.273, 9.727, 5.999], [1.4, 1.689, 3.372], [4.94, 7.71, 6.991], [5.439, 4.839, 5.665], [7.615, 3.043, 3.36], [6.505, 5.777, 1.883], [4.745, 1.671, 5.996], [3.634, 5.55, 0.464], [2.15, 3.869, 5.579], [0.878, 4.254, 1.233], [9.836, 0.617, 1.277], [7.083, 1.612, 8.309], [1.328, 8.17, 1.051], [3.919, 10.231, 3.119], [3.823, 0.152, 8.831], [7.054, 10.534, 5.005], [0.202, 6.791, 6.037], [2.229, 8.241, 8.832], [6.349, 5.369, 8.836], [4.241, 3.067, 3.059], [2.052, 0.766, 0.335]], "O": [[1.626, 5.824, 5.127], [4.701, 5.758, 7.409], [6.599, 8.967, 6.529], [5.409, 10.262, 1.589], [4.776, 4.562, 1.809], [10.404, 3.902, 10.51], [9.567, 6.865, 4.658], [0.621, 2.702, 4.95], [1.719, 10.676, 4.217], [7.115, 2.472, 10.19], [1.555, 3.709, 7.497], [3.631, 0.14, 6.739], [4.703, 4.806, 9.83], [5.132, 6.882, 5.093], [6.657, 1.001, 6.44], [10.878, 0.793, 7.184], [2.156, 6.065, 1.803], [7.87, 0.103, 0.718], [7.199, 5.865, 6.465], [9.077, 10.058, 5.1], [6.225, 7.332, 8.638], [8.932, 2.522, 7.703], [7.899, 7.253, 2.378], [3.959, 3.511, 6.542], [8.302, 4.688, 2.0], [10.637, 0.671, 10.267], [0.48, 8.785, 5.645], [0.544, 8.481, 10.1], [6.904, 8.601, 10.824], [10.69, 6.399, 0.717], [3.811, 4.735, 4.328], [10.122, 5.443, 7.108], [0.688, 2.046, 1.36], [5.121, 0.299, 4.418], [1.747, 9.975, 8.029], [0.801, 7.112, 7.972], [2.286, 3.455, 2.574], [2.271, 4.248, 10.639], [9.353, 9.651, 2.201], [6.637, 9.113, 3.649], [3.106, 0.977, 2.232], [2.94, 7.284, 10.505], [6.957, 5.32, 10.902], [10.751, 4.66, 2.877], [4.31, 8.993, 8.66], [2.925, 7.94, 6.844], [6.55, 3.69, 7.49], [7.848, 1.168, 3.988], [8.289, 10.866, 8.406], [8.665, 3.483, 5.056], [5.926, 10.865, 9.489], [3.537, 8.909, 4.607], [4.886, 1.81, 8.163], [5.742, 2.978, 4.616], [0.867, 10.253, 1.418], [8.401, 4.975, 8.993], [8.796, 2.36, 1.594], [0.412, 7.899, 2.884], [2.835, 9.995, 10.434], [10.454, 0.8, 3.37], [6.677, 5.174, 3.854], [3.097, 8.709, 1.996], [5.988, 2.34, 2.109], [3.117, 2.146, 4.634], [5.002, 7.027, 1.422], [9.017, 8.279, 8.736], [2.173, 1.534, 9.281], [4.106, 1.345, 10.769]], "Y": [[10.143, 6.489, 9.357], [3.399, 3.44, 8.752], [0.156, 2.396, 8.661], [10.424, 10.089, 8.607], [3.202, 6.838, 3.717], [7.38, 7.293, 4.769], [9.689, 1.498, 5.53], [4.639, 8.726, 0.097]], "Zr": [[9.849, 6.333, 2.623], [8.443, 3.833, 0.095], [7.421, 9.268, 1.734], [7.223, 9.149, 8.826], [6.02, 1.121, 0.49], [10.672, 9.674, 3.829]]}}, "run_times": ["melt and quench on the learned potential PET-MAD-S 1.6 (with VASP's single points, to correct its pressure), 6 runs (98 to 104 atoms): 5,106 to 13,746 s each on 4 vCPUs (AMD EPYC, Intel Xeon).", "r²SCAN+rVV10 relaxation in VASP, 6 runs (98 to 104 atoms): 278 to 413 s each on 16 vCPUs (AMD EPYC, Intel Xeon).", "r²SCAN response to a field in VASP, 4 runs (98 to 101 atoms): 1,127 to 1,683 s each on 16 vCPUs (AMD EPYC, Intel Xeon).", "r²SCAN+rVV10 force constants in VASP, 4 runs (98 to 101 atoms): 538 to 784 s each on 16 vCPUs (AMD EPYC, Intel Xeon).", "r²SCAN+rVV10 elastic constants in VASP, 6 runs (98 to 104 atoms): 872 to 1,500 s each on 16 vCPUs (AMD EPYC, Intel Xeon).", "HSE06 levels in VASP, 4 runs (98 to 101 atoms): 173 to 401 s each on 16 vCPUs (AMD EPYC, Intel Xeon).", "r²SCAN optical spectrum in VASP, 4 runs (98 to 101 atoms): 646 to 972 s each on 16 vCPUs (AMD EPYC, Intel Xeon)."]}